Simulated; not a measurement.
{"step": "Ru(acac)(CO)2* → Ru(CO)2* + acac*", "abbreviations": {"acac": "acetylacetonate, C5H7O2"}, "face": "Ru(10-15)", "about": "Part of a network of reactions for the thermal atomic layer deposition of Ru on itself. The slab was cut from the crystal at rev-vdW-DF2's lattice (a = 2.711, c = 4.276 Å), and is 7.2 Å thick, with its lowest 50% of atoms held. It has narrow (0001) terraces, between steps of both close-packed sorts. In rev-vdW-DF2's tests of this slab with Cl, CO and an adatom, a finer k-mesh than the energies' moved an energy of adsorption by up to 0.01 eV (0.6%), a wider cell (where the site was the same) by 0.01 eV (0.6%), and more held layers by 0.13 eV (7.0%), where the percentages are of those energies' mean size.", "method": "Plane-wave PAW DFT in our DFT code. rev-vdW-DF2 made the structures and vibrations, from starts that learned potentials proposed, and r²SCAN+rVV10, optB88-vdW and RPBE are single points on those structures. optB88-vdW is close kin to rev-vdW-DF2, so their agreement shows little, and RPBE has no dispersion, so it binds large fragments too weakly. A star marks what is adsorbed. Each fragment is alone in its cell on a clean face, where a film that grows is crowded and rough. Energies are electronic, with no zero-point energy unless they say so. The slab is Ru100, with its lowest 50 atoms held, in a cell of 1.69 nm² by 25 Å, with a dipole correction. Its k-mesh is 2×2 shifted for structures and 2×2 shifted for energies, which are extrapolated from a Gaussian smearing of 0.2 eV. Each energy had a search for lower electronic states. rev-vdW-DF2's also tested for a magnet, and the other methods have spin only where it found one. Wavenumbers are with the slab held still, so by the reduced mass the stretch of a bond to one of its atoms is too low, by up to about half where that atom is much the lighter. Reactants and products are each at their lowest found, and apart, from runs that aren't among those timed here. Atoms count as bonded within 1.22 times the sum of their covalent radii plus 0.1 Å, and hollows of different stacking aren't told apart.", "search": "The learned potential PET-MAD began 32 scans, and refined the lowest. Another learned potential climbed from 32 copies of the lowest tops. A second search began from a low pose of Ru(acac)(CO)2* that DFT had relaxed. DFT tried 3 of the lowest paths, and a lower one may exist. Moves between sites and conformers are taken to be faster than the step. One calculator jumped between all these structures, which is the likely cause of any warning on its trajectory's energy.", "known_errors": ["Against 15 barriers of small molecules on Ru, Rh, Ir and NiAl, derived from measurements (three are those of functionals that match molecular beams, one of them RPBE), the mean absolute error was 0.41 eV (46% of the mean size) in rev-vdW-DF2, 0.50 (55%) in r²SCAN+rVV10, 0.35 (39%) in optB88-vdW and 0.16 (18%) in RPBE. On average rev-vdW-DF2 put the 7 from the gas 0.56 eV (77%) too low, the 5 splittings on the surface 0.29 eV (31%) too low and the 3 recombinations 0.28 eV (22%) too high. In rev-vdW-DF2, 29 differences between them of over 0.2 eV (0.87 on average) were 58% off, and 86% had the right sign. So rev-vdW-DF2 missed our pass mark (0.2 eV and 25%, with differences under 50% off and 85% right in sign). RPBE met it. Trends between faces are barely tested. No measured case had a halogen, a precursor or a large ligand, or was on Mo or a silicide.", "In all 26 whole reactions that were checked against tabulated enthalpies (of metal halides, carbonyls and RuO₄), all four methods put the way from the gaseous precursor to the film too far uphill, by a mean 1.6 to 1.9 eV a molecule (47% to 57% of the mean size). Their spread doesn't show this error, and how it's shared among the steps is unknown.", "A random 162 steps were searched again on PET-MAD alone, about three times as hard and from another seed. In rev-vdW-DF2 its top was over 0.1 eV lower (about 14% of a typical barrier) in 24, and that much higher in 11. Only 10 of the lower ones were converged saddles that lead to the products, and those were at most 0.5 eV lower.", "As a test of the program alone, VASP made r²SCAN+rVV10 single points on the same structures for 1099 steps of smaller fragments without spin. Its barriers differed from our DFT code's by a mean 0.004 eV (0.6% of their mean size), and by at most 0.03."], "outcome": "The top is a saddle that was converged on DFT's forces, with a negative curvature along its mode. DFT relaxations from its two sides gave the structures before and after it. Those could stop at 0.05 eV/Å, so either may be a shelf and no true minimum.", "top_above_the_reactants_eV": {"rev-vdW-DF2": 0.34, "r²SCAN+rVV10": 0.43, "optB88-vdW": 0.32, "RPBE": 0.22, "range": "0.21 eV, 64% of their mean size (0.11 eV without RPBE)"}, "reaction_energy_eV": {"rev-vdW-DF2": -0.51, "r²SCAN+rVV10": -0.5, "optB88-vdW": -0.42, "RPBE": -0.64, "range": "0.22 eV, 43% of their mean size (0.09 eV without RPBE)", "signs": "agree"}, "rates": {"about": "By transition-state theory, at kT/h over the highest in free energy of the top and the two sides, with no tunnelling, diffusion or count of equivalent paths. Where two fragments meet, a constant is per site, and is to be multiplied by both coverages. The adsorbate's atoms vibrate harmonically on a rigid slab, with imaginary modes and those under 50 cm⁻¹ raised to that, which understates the entropy of what is loosely bound.", "°C": [200, 300, 400], "forward": {"rev-vdW-DF2_zero_point_change_to_the_top_eV": -0.02, "rev-vdW-DF2_prefactor_over_the_top_at_300_°C_per_s": "5.3e+12", "log10_rate_constant_per_s": {"rev-vdW-DF2": [9.3, 9.9, 10.3], "r²SCAN+rVV10": [8.4, 9.2, 9.7], "optB88-vdW": [9.5, 10.1, 10.5], "RPBE": [10.6, 11.0, 11.3], "range": [2.2, 1.8, 1.6], "range_without_RPBE": [1.1, 0.9, 0.8]}}, "backward": {"rev-vdW-DF2_zero_point_change_to_the_top_eV": 0.01, "rev-vdW-DF2_prefactor_over_the_top_at_300_°C_per_s": "1.1e+13", "log10_rate_constant_per_s": {"rev-vdW-DF2": [3.8, 5.4, 6.6], "r²SCAN+rVV10": [3.0, 4.7, 6.0], "optB88-vdW": [5.0, 6.4, 7.4], "RPBE": [3.7, 5.4, 6.5], "range": [2.0, 1.7, 1.4], "range_without_RPBE": [2.0, 1.7, 1.4]}}}, "in_rev-vdW-DF2": {"apart": {"Ru(acac)(CO)2*": "Ru to 5 Ru; C to 1 Ru (×3); O to 1 Ru (×2)", "Ru(CO)2*": "Ru to 5 Ru; C to 1 Ru; C to 2 Ru", "acac*": "O to 1 Ru (×2); C to 1 Ru (×2)"}, "along_the_path": {"before": {"eV_against_the_top_on_the_structures_mesh": -0.33, "parting_Ru1–O15_Å": 2.18, "bonded": "Ru to 5 Ru; C to 1 Ru (×3); O to 1 Ru (×2)"}, "top": {"eV_against_the_top_on_the_structures_mesh": 0.0, "parting_Ru1–O15_Å": 2.79, "bonded": "Ru to 5 Ru; O to 1 Ru (×2); C to 1 Ru (×3)"}, "after": {"eV_against_the_top_on_the_structures_mesh": -0.05, "parting_Ru1–O15_Å": 3.17, "bonded": "Ru to 5 Ru; O to 1 Ru; C to 1 Ru (×3); O to 2 Ru"}}, "at_the_top": {"bonds_to_the_slab_Å": {"Ru1–Ru(s)": [2.61, 2.63, 2.76, 2.79, 2.79], "O7–Ru(s)": [2.03], "C8–Ru(s)": [2.26], "C10–Ru(s)": [2.18], "O15–Ru(s)": [2.12], "C16–Ru(s)": [2.04]}, "own_bonds_Å": {"C2–C6": 1.5, "C6–O7": 1.29, "C6–C8": 1.42, "C8–C10": 1.45, "C10–C11": 1.5, "C10–O15": 1.38, "Ru1–C16": 2.03, "C16–O17": 1.19, "Ru1–C18": 1.88, "C18–O19": 1.16}, "bader_charge_e": -1.07, "bader_charges_e": {"Ru1": 0.35, "C2": 0.01, "C6": 0.74, "O7": -1.09, "C8": -0.13, "C10": 0.45, "C11": 0.03, "O15": -0.99, "C16": 0.7, "O17": -1.08, "C18": 0.86, "O19": -1.11}, "work_function_eV": {"clean": 4.87, "with_it": 4.89}, "d_band_centre_of_the_bonded_atoms_when_clean_eV": -1.42, "largest_move_of_a_slab_atom_Å": 0.11, "wavenumbers_cm-1": "70i 34 46 59 61 80 90 103 108 124 129 168 189 196 245 263 305 306 331 347 361 363 379 384 435 469 488 504 572 621 802 821 892 966 983 993 1000 1112 1206 1239 1337 1348 1362 1392 1405 1413 1427 1447 1747 1922 2886 2902 2947 2983 3015 3046 3074", "structure_Å": "Ru1 0.00 0.00 0.78; C2 -6.00 -3.66 2.88; H3 -5.62 -4.60 3.31; H4 -6.51 -3.08 3.66; H5 -6.75 -3.89 2.11; C6 -4.92 -2.82 2.28; O7 -5.31 -1.68 1.81; C8 -3.57 -3.28 2.27; H9 -3.41 -4.21 2.82; C10 -2.37 -2.60 1.85; C11 -1.05 -3.04 2.43; H12 -0.82 -2.44 3.33; H13 -1.07 -4.10 2.71; H14 -0.22 -2.89 1.72; O15 -2.39 -1.29 1.43; C16 1.66 -0.82 1.63; O17 1.90 -1.38 2.65; C18 -0.35 1.22 2.17; O19 -0.59 1.96 3.03; Ru(s) -0.67 1.03 -1.54; Ru(s) 0.67 -1.42 -1.52; Ru(s) -2.00 -1.24 -0.66; Ru(s) 1.29 2.08 -0.13; Ru(s) 2.63 -0.31 -0.08; Ru(s) -4.47 -1.02 0.08; Ru(s) -3.18 -3.54 0.06"}}, "notes": ["Whatever has over nine atoms other than H is in a wider cell than the rest. Each energy is taken against its own cell's clean slab."], "run_times": ["a search for a fragment's poses with the learned potential PET-MAD (119 atoms): 1,414 s on 16 vCPUs (AMD EPYC).", "a search for a step's saddles with the learned potential PET-MAD, 2 runs (119 atoms): 1,119 to 2,068 s each on 16 vCPUs (AMD EPYC, Intel Xeon).", "rev-vdW-DF2 search for a saddle and its ends in our DFT code, with the learned potential PET-MAD choosing the steps, 4 runs (119 atoms): 848 to 5,487 s each on 16 vCPUs (AMD EPYC, Intel Xeon).", "rev-vdW-DF2 relaxation of a slab in our DFT code (100 atoms): 60 s on 16 vCPUs (AMD EPYC).", "rev-vdW-DF2 single point on a slab in our DFT code, with a search for lower electronic states, 3 runs (100 to 119 atoms): 44 to 725 s each on 16 vCPUs (AMD EPYC).", "r²SCAN+rVV10 single point on a slab in our DFT code, with a search for lower electronic states, 2 runs (100 to 119 atoms): 226 to 573 s each on 16 vCPUs (AMD EPYC, Intel Xeon).", "optB88-vdW single point on a slab in our DFT code, with a search for lower electronic states, 2 runs (100 to 119 atoms): 54 to 123 s each on 16 vCPUs (AMD EPYC).", "RPBE single point on a slab in our DFT code, with a search for lower electronic states, 2 runs (100 to 119 atoms): 59 to 87 s each on 16 vCPUs (AMD EPYC, Intel Xeon).", "searches for saddles and their ends with a learned potential, and not DFT (119 atoms): 52 s on one shared H100.", "rev-vdW-DF2 force constants of an adsorbate by finite differences in our DFT code, 4 runs (119 atoms): 1,661 to 4,542 s each on 16 vCPUs (AMD EPYC, Intel Xeon)."]}